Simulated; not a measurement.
{"formula": "BaHfN2", "space_group": "P4/nmm", "property": "point defect", "of": {"defect": "Nb on Hf's site"}, "method": {"name": "HSE06 supercell at one k-point, with the atoms held where r²SCAN left them after a search in PBEsol, and corrected for its size", "program": "VASP 6.6.1, with our DFT code for the band gap and the permittivities, and pydefect 0.10.1 for the correction", "known_error": "Twenty donors' levels were 0.13 eV from measured ones on average, but the eight deeper than 0.1 eV were 0.3 off and the worst 1.2."}, "notes": ["Charges from +1 to −1 were calculated, in a supercell of 64 atoms whose images lie 11.7 Å apart. There, at one mean-value k-point, away from Γ, VASP relaxed eight defect structures with PBEsol, and then, with r²SCAN, the best at each charge that the defect held. A relaxation stops, often at its first step in the second functional, once it is predicted to gain under 4 meV more in the first or 8 meV in the second, and that gain is counted. One that runs out of steps may have up to 50 meV left. The size correction (after Kumagai and Oba) uses a static permittivity of 20 to 31 by axis.", "Only the nearest neighbours are listed, so longer bonds may be left out.", "The remaining notes are on the crystal's structure and ground state.", "The gap in r²SCAN is typically 20 to 30% too narrow, by our tests."], "caution": "Some of these results are doubtful; see the notes after them.", "structure": {"origin_choice": 2, "cell": {"a": 4.132, "c": 8.394}, "sites": [["Ba", "2c", 0.25, 0.25, 0.3486], ["Hf", "2c", 0.25, 0.25, 0.9145], ["N", "2a", 0.75, 0.25, 0], ["N", "2c", 0.25, 0.25, 0.679]], "relaxed_in": "r²SCAN", "starting_structure": "a calculated one from the Materials Project"}, "values": {"host_band_gap_eV": 2.29, "stable_charges": [1, 0], "transition_levels": [{"charges": "+1/0", "above_valence_band_eV": 2.08, "below_conduction_band_eV": 0.21}]}, "ground_state": {"method": "r²SCAN", "program": "our DFT code", "energy_above_hull_meV_per_atom": 0, "magnetic_order": "none"}, "notes_on_the_results": {"notes": ["VASP then ran HSE06 on three of the defect's structures and on the perfect cell, with the atoms held. Those are the states that were stable in r²SCAN or might become so, and the hybrid hasn't tested any other charge. The valence-band top is the perfect cell's highest level, moved by r²SCAN's step from its k-point to the true top, and the gap of 2.3 eV is HSE06's by our DFT code. These values leave out spin–orbit coupling, which narrows the ground state's gap by 0.07 eV.", "As the Fermi level rises through the gap, the defect's charge goes from +1 to 0. (+1/0) lies 2.08 eV above the valence-band top and 0.21 eV below the conduction-band bottom. No negative state was found to be stable in the gap (though the crossing (0/−1) lies only 0.27 eV inside the conduction band).", "Counting from the valence-band top, the study from r²SCAN's energies, in the same gap, has (+1/0) at 2.08 eV.", "At a charge of +1, it has 5 N at 1.85 to 2.14 Å, where Hf had 5 N at 1.98 to 2.19 Å. At a charge of 0, with one unpaired electron and 65% of the atoms' spin on one Nb, it has 5 N at 1.88 to 2.19 Å, where Hf had 5 N at 1.98 to 2.19 Å.", "At a charge of 0, HSE06 leaves a force of 0.8 eV/Å, net of any in the perfect cell, on an atom, so that state might gain up to some tenths of an eV by relaxing.", "Where Nb has a partly filled d or f shell, its levels are less sure, since its structures and spins are r²SCAN's, and a hybrid too can misplace such a shell. At a charge of −1 the extra electrons spread widely from each of the search's usual starting structures that settled in PBEsol, whose conduction band lies too low. So four distorted starting structures were relaxed again at a k-point where that band lies 0.69 eV higher. None gave a settled structure with those electrons localised in the gap. A DX centre isn't ruled out."]}, "run_times": {"this_property": ["Our DFT code, r²SCAN single point (8 atoms, 64 k-points): 10 s on 4 vCPUs (Intel Xeon Platinum 8488C).", "Our DFT code, HSE06 single point with band energies (8 atoms, 64 k-points, bands at 1 k-point): 25 s on 16 vCPUs (AMD EPYC).", "Our DFT code, r²SCAN single point with band energies (8 atoms, 128 k-points, bands at 4 k-points): 8 s on 4 vCPUs (AMD EPYC).", "Our DFT code, r²SCAN DFPT Γ-point phonons, permittivity and Born charges with their ground state (8 atoms, 100 k-points, further k-points of its own for the field's response): 25 s on 16 vCPUs (AMD EPYC).", "pydefect, finite-size charge corrections, 11 runs: 2 s each on 4 vCPUs (Intel Xeon), summing to 22 s.", "Its runs, timed or not, include those on the perfect crystal, and the semilocal search for the defect's structures."]}}